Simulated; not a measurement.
{"reaction": "PbI3 → PbI2 + I", "what": "Loss of I from lead triiodide as a radical, in the gas", "about": "Each species is calculated as one uncharged molecule in vacuum, in its lowest form found, whatever its form in a real solid, liquid or vapour. Molecules are chosen to fill series, and some have never been made.", "series": ["Loss of I from MI3 as a radical, in the gas", "Loss of X from PbX3 as a radical, in the gas", "Loss of I from PbIₙ as a radical, in the gas"], "method": {"program": "The DFT code, in Gaussian basis sets, with all electrons and scalar relativity (X2C).", "structures": "Shapes, conformers and spins were searched with the learned potential OrbMol-v2. The lowest few of each spin were then relaxed in PBE0-D3(BJ), which also gave the harmonic vibrations. That used x2c-TZVPPall on C and H, and the energies' basis on other atoms.", "energies": "Single points on those structures, each with a search for lower electronic states, in x2c-TZVPPall (quadruple zeta from K on) with added diffuse functions, and with no counterpoise correction. Open shells are unrestricted, and so is a singlet where that lowers it. Each species has the spin that is lowest in ωB97M-V, which is the main method. ωB97M(2) is a double hybrid.", "CCSD(T)": "On restricted Hartree–Fock orbitals, in x2c-TZVPPall, plus MP2's change on going to x2c-QZVPPall with added diffuse functions. Hf to Hg instead have cc-pwCVTZ-PP and cc-pwCVQZ-PP, with core potentials. The valence is correlated, with any shells just under it, and the rest is frozen. It isn't extrapolated to a complete basis.", "thermal_terms": "An ideal gas at 1 bar, of rigid rotors with PBE0-D3(BJ)'s unscaled harmonic vibrations. The entropy of modes under about 100 cm⁻¹ is damped by Grimme's formula. Only one conformer counts, so entropies and free energies of floppy molecules are rough. All the methods share these terms, and the spin–orbit shift.", "charges_and_bond_orders": "Intrinsic charges and spin populations come from the DFT code's own form of intrinsic atomic orbitals, and bond orders are Wiberg–Mayer indices in similar orbitals.", "spin_orbit_coupling": "Its shift is that of self-consistent two-component PBE0, in a triple-zeta basis with spin–orbit core potentials on heavy atoms. A light degenerate radical has its first-order lowering instead, and a free F, Cl or Br atom has its hydride's shift plus that lowering (an atom's from the DFT code's built-in PBE atom)."}, "check_against_measurements": "On 36 measured main-group bond enthalpies (nearly all to H, halogens or alkyls, and none of them to Ga or In), ωB97M-V is off by a mean of 10 kJ/mol (3.1%), and passes the marks that were set beforehand. Its changes between like molecules are 18% off, and 40 of the 40 clear ones have the right sign. The other methods' mean errors are PBE0-D3(BJ) 4.7% on 39, r²SCAN-D4 5.4% on 39, ωB97M(2) 3.3%, CCSD(T) 3.3% on 38. Cases that the two ωB97M functionals were probably fitted to don't count for those.", "check_of_the_search": "Of 139 random reactions that were searched again, with 2.5 times the effort and other random starts, 0 of 263 species and 2 of 32 saddles came out over 4 kJ/mol lower. The largest fall in a barrier was 41 kJ/mol (13%). The reaction enthalpies moved by a mean of 0.1 kJ/mol (0.04%). That leaves out 1 whose repeat hadn't ended.", "products_less_reactants": {"enthalpy_at_298_K_kJ_per_mol": {"ωB97M-V": 46.3, "PBE0-D3(BJ)": 69.9, "r²SCAN-D4": 74.7, "ωB97M(2)": 52.0, "CCSD(T)": 50.1}, "agreement": "The 5 values agree on its sign. They span 28 kJ/mol, or 61% of ωB97M-V's.", "its_parts_kJ_per_mol": {"ωB97M-V electronic energy": 71.8, "spin–orbit shift": -24.2, "PBE0-D3(BJ) zero-point energy": -1.1, "heating to 298 K": -0.2}, "PBE0-D3(BJ)_entropy_at_298_K_J_per_mol_K": 121, "ωB97M-V_Gibbs_energy_at_1_bar_kJ_per_mol": {"298 K": 10, "500 K": -16, "700 K": -43}, "D3(BJ)_dispersion's_part_of_PBE0's_value_kJ_per_mol": 8.6}, "the_broken_bond_in_PBE0-D3(BJ)": {"ligand": "I", "distances_Å": {"Pb–I": 2.811}, "bond_order": 0.91, "relaxed_force_constant_N_per_m": 104, "ligand's_intrinsic_charge_e": -0.17, "ligand's_Bader_charge_e": -0.31, "electronic_energy_to_part_the_unrelaxed_fragments_kJ_per_mol": 98, "their_relaxation_afterwards_kJ_per_mol": {"the rest": -3, "the ligand": 0}}, "ceilings_on_the_rate": {"method": "A rough ceiling, as no path was searched: the equilibrium constant, times the rate at which the two products would rejoin if every collision of hard spheres 5 Å across did so, and at most kT/h. A barrier to rejoining, a change of spin or the need to line up makes the real rate lower, perhaps by powers of ten. It's the forward rate alone, in the high-pressure limit, so a small molecule at a reactor's pressure can be far slower, and a surface far faster. The rates aren't checked against measurements, and an error of 10 kJ/mol changes one 8-fold at 300 °C. The methods share their entropies, whose error can be tenfold too, and isn't in the spread.", "200 °C": {"log10_of_the_rate_per_s": {"ωB97M-V": 11.0, "PBE0-D3(BJ)": 8.4, "r²SCAN-D4": 7.9, "ωB97M(2)": 10.4, "CCSD(T)": 10.6}, "spread_across_methods_in_powers_of_ten": 3.1, "in_ωB97M-V": {"set_by": "the products' parting", "ΔH_kJ_per_mol": 46, "log10_of_the_prefactor_of_exp(−ΔH/RT)_per_s": 16.0}}, "300 °C": {"log10_of_the_rate_per_s": {"ωB97M-V": 11.9, "PBE0-D3(BJ)": 9.8, "r²SCAN-D4": 9.3, "ωB97M(2)": 11.4, "CCSD(T)": 11.6}, "spread_across_methods_in_powers_of_ten": 2.6, "in_ωB97M-V": {"set_by": "the products' parting", "ΔH_kJ_per_mol": 45, "log10_of_the_prefactor_of_exp(−ΔH/RT)_per_s": 16.0}}, "400 °C": {"log10_of_the_rate_per_s": {"ωB97M-V": 12.6, "PBE0-D3(BJ)": 10.7, "r²SCAN-D4": 10.4, "ωB97M(2)": 12.1, "CCSD(T)": 12.3}, "spread_across_methods_in_powers_of_ten": 2.2, "in_ωB97M-V": {"set_by": "the products' parting", "ΔH_kJ_per_mol": 45, "log10_of_the_prefactor_of_exp(−ΔH/RT)_per_s": 16.1}}}, "species": [{"species": "PbI3", "name": "lead triiodide", "formula": "I3Pb", "spin": "doublet", "⟨S²⟩_in_ωB97M-V": 0.768, "starts_relaxed": {"by the learned potential": 16, "by DFT, until clearly higher": 3}, "in_PBE0-D3(BJ)": {"bonds_to_the_centre": [{"ligand": "I", "count": 3, "distances_Å": {"Pb–I": 2.811}, "bond_order": 0.91, "relaxed_force_constant_N_per_m": 104, "ligand's_intrinsic_charge_e": -0.17}], "angles_degrees": {"I–Pb–I": [110]}, "centre's_charge_e": {"intrinsic": 0.5, "Bader": 0.94}, "centre's_intrinsic_spin_population": 0.23, "dipole_moment_D": 1.62, "highest_filled_level_eV": -7.24, "orbital_gap_eV": 1.83, "zero_point_energy_kJ_per_mol": 3.4, "entropy_at_298_K_J_per_mol_K": 408, "strongest_harmonic_infrared_bands_[cm⁻¹,km/mol]": [[136, 1], [159, 33]], "atoms_Å": "Pb 0.000 0.000 0.000; I 0.620 -2.562 -0.975; I -2.765 0.205 0.457; I 0.809 1.952 -1.853"}}, {"species": "PbI2", "name": "lead diiodide", "formula": "I2Pb", "spin": "singlet", "spins_tried": ["singlet", "triplet"], "starts_relaxed": {"by the learned potential": 14, "by DFT, until clearly higher": 6}, "in_PBE0-D3(BJ)": {"bonds_to_the_centre": [{"ligand": "I", "count": 2, "distances_Å": {"Pb–I": 2.804}, "bond_order": 1.08, "relaxed_force_constant_N_per_m": 124, "ligand's_intrinsic_charge_e": -0.26}], "angles_degrees": {"I–Pb–I": [101]}, "centre's_charge_e": {"intrinsic": 0.52, "Bader": 0.89}, "dipole_moment_D": 3.63, "highest_filled_level_eV": -7.27, "orbital_gap_eV": 3.99, "zero_point_energy_kJ_per_mol": 2.3, "entropy_at_298_K_J_per_mol_K": 348, "strongest_harmonic_infrared_bands_[cm⁻¹,km/mol]": [[163, 46]], "atoms_Å": "Pb 0.000 0.000 0.000; I -2.430 -1.301 0.512; I 1.204 -1.828 -1.752"}}, {"species": "I", "name": "iodine atom", "formula": "I", "smiles": "[I]", "spin": "doublet", "⟨S²⟩_in_ωB97M-V": 0.753}], "run_times": ["search over shapes, conformers and spins, with the learned potential OrbMol-v2, 2 runs (3 to 4 atoms): 12 to 16 s each on 4 vCPUs (AMD EPYC).", "PBE0-D3(BJ) relaxations and vibrations, in the DFT code (4 atoms): 1,026 s on 8 vCPUs (AMD EPYC).", "single points in four functionals, with PBE0's charges and bond orders, in the DFT code (4 atoms): 152 s on 8 vCPUs (AMD EPYC).", "PBE0-D3(BJ) relaxations and vibrations, in the DFT code, 2 runs (1 to 3 atoms): 6 to 1,036 s each on 4 vCPUs (AMD EPYC).", "single points in four functionals, with PBE0's charges and bond orders, in the DFT code, 2 runs (1 to 3 atoms): 7 to 187 s each on 4 vCPUs (AMD EPYC).", "PBE0 single points without and with spin–orbit coupling, in the DFT code, 3 runs (1 to 4 atoms): 4 to 173 s each on 4 vCPUs (AMD EPYC).", "CCSD(T) in a triple-zeta basis, and MP2 in a quadruple-zeta one, in the DFT code, 2 runs (3 to 4 atoms): 17 to 406 s each on 16 vCPUs (AMD EPYC).", "CCSD(T) in a triple-zeta basis, and MP2 in a quadruple-zeta one, in the DFT code (1 atoms): 5 s on 4 vCPUs (AMD EPYC).", "PBE0-D3(BJ) single points of the two unrelaxed fragments, in the DFT code (3 atoms): 26 s on 4 vCPUs (AMD EPYC)."]}